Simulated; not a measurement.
{"formula": "Mg3Te2Se", "space_group": "Cc", "property": "surface energy and band edges", "of": {"face": "(0 1 0)", "terminations": ["Mg, with Te at 0.09 Å beneath it as cut", "MgTeSe, with Mg at 0.12 Å beneath it as cut"]}, "method": {"name": "r²SCAN+rVV10 on a slab, with HSE06 for the band edges that are marked so", "program": "dft", "known_error": "In our tests on ten faces, ionisation energies were on average 0.4 eV off in HSE06 and 0.8 in r²SCAN, and up to 1.1 and 1.7 too low (MgO), and seven faces' affinities 0.3 and 0.4 eV off on average, and up to 0.9 and 1.2; the surface energy is untested."}, "notes": ["The band edges are the crystal's own, and leave out the face's states in the gap, which either side may hold.", "The cut breaks 5.4 Mg–Te (2.78 to 2.79 Å) and 1.8 Mg–Se (2.58 Å) bonds per nm², for the two new faces together.", "The slab's two sides differ, so its energy and stress are their means, and any pair of numbers is in the order of the terminations.", "The slab is bare and stoichiometric. A learned potential (PET-OMat) chose its cut and starting positions, from which r²SCAN+rVV10 relaxed it, with its middle held. A reconstruction may have been missed.", "The remaining notes are on the crystal's structure and ground state.", "The gap in r²SCAN+rVV10 is typically 20 to 30% too narrow, by our tests.", "With spin–orbit coupling a gap in r²SCAN+rVV10 is usually too narrow, so it needn't be nearer the real one than the gap without."], "structure": {"cell": {"a": 7.672, "b": 13.301, "c": 7.658, "beta": 109.33}, "sites": [["Mg", "4a", 0, 0.0735, 0], ["Mg", "4a", 0.0055, 0.239, 0.5225], ["Mg", "4a", 0.0302, 0.416, 0.023], ["Te", "4a", 0.3851, 0.0843, 0.1393], ["Te", "4a", 0.3874, 0.254, 0.6392], ["Se", "4a", 0.3868, 0.4202, 0.1406]], "relaxed_in": "r²SCAN+rVV10", "starting_structure": "a calculated one from the Alexandria database", "slab": {"atoms": 36, "thickness_A": 20.0, "surface_cell": {"a": 7.66, "b": 7.67, "gamma": 109.3}}}, "values": {"mean_surface_energy_J_per_m2": 0.51, "ionisation_energy_eV": [6.2, 6.16], "electron_affinity_eV": [3.26, 3.22], "ionisation_energy_hse06_eV": [6.44, 6.4], "electron_affinity_hse06_eV": [3.23, 3.2], "filled_surface_states_above_valence_top_eV": 0.11, "mean_tensile_surface_stress_averaged_over_directions_N_per_m": 0.2, "outer_atoms_move_out_from_slab_middle_A": [{"Mg": -0.54}, {"Se": 0.06, "Mg": -0.47, "Te": 0.23}]}, "ground_state": {"method": "r²SCAN+rVV10", "program": "dft", "energy_above_hull_meV_per_atom": 18, "magnetic_order": "none"}, "notes_on_the_results": {"notes": ["The values leave out spin–orbit coupling, which takes the crystal's gap from 2.94 to 2.75 eV, and can move both band edges.", "Another cut of this face gives 0.53 J/m²."]}, "run_times": {"this_property": ["The learned potential PET-OMat, first guess at the structure, which DFT may not use (12 atoms): 7 s on 4 vCPUs (AMD EPYC).", "The learned potential PET-OMat, screening and relaxations of candidate slabs, 3 runs (at most 128 atoms): from 58 s (1 face) to 6.1 min (14 faces) on 16 vCPUs, summing to 8.8 min.", "r²SCAN+rVV10 single point, 17 runs: from 16 s (24 atoms, 24 k-points) to 7.9 min (72 atoms, 40 k-points, cell with vacuum) on 16 vCPUs (AMD EPYC), summing to 26 min.", "r²SCAN+rVV10 single point, 7 runs: from 17 s (12 atoms, 36 k-points) to 63 s (24 atoms, 9 k-points, cell with vacuum) on 4 vCPUs, summing to 3.6 min.", "r²SCAN+rVV10 relaxation in a fixed cell, 2 runs (24 atoms, 9 k-points, cell with vacuum, 4 steps): 1.8 to 3.8 min each on 4 vCPUs.", "r²SCAN+rVV10 relaxation in a fixed cell, 7 runs (cell with vacuum): from 34 s (24 atoms, 9 k-points, 4 steps) to 2.3 min (36 atoms, 25 k-points, 5 steps) on 16 vCPUs (AMD EPYC), summing to 7.9 min.", "r²SCAN+rVV10 single point with band energies, 4 runs (cell with vacuum): from 62 s (36 atoms, 9 k-points, bands at 20 k-points) to 5.6 min (96 atoms, 4 k-points, bands at 12 k-points) on 16 vCPUs, summing to 12 min.", "r²SCAN+rVV10 single point with band energies (12 atoms, 3×3×3 k-mesh, bands at 1 k-point): 13 s on 4 vCPUs (AMD EPYC).", "HSE06 single point with band energies (12 atoms, 3×3×3 k-mesh, bands at 3 k-points): 38 s on 16 vCPUs (AMD EPYC).", "HSE06 single point, 4 runs (cell with vacuum): from 4.2 min (24 atoms, 4 k-points) to 14 min (24 atoms, 9 k-points) on 16 vCPUs, summing to 28 min.", "Together these used 23 vCPU-hours.", "These runs were for 5 cuts of its faces together."]}}